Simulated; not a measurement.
{"film": "amorphous Ga–Zn oxide (Ga:Zn = 1:1)", "defect": "a doubly ionised oxygen vacancy", "series": "Oxygen vacancies in whole cells of amorphous In–Ga–Zn oxides, from film to film", "method": "Plane-wave PAW DFT in our DFT code, at the one k-point (¼, ¼, ¼) and at the film's own fixed lattice. r²SCAN found the structures, with the middle of a smooth cutoff at 330 eV in the searches and then at 540 eV. HSE06, DD-PBE0 and HISS are single points at those structures, at 510 eV. DD-PBE0 has 1/ε∞ = 0.306 of exact exchange, by the film's calculated ε∞, and HISS is a double range-separated hybrid. An even number of electrons was relaxed without spin, and then tested for a lower magnetic state in r²SCAN, but not in the hybrids. \"HSE06, relaxed\" has each structure converged again in HSE06. The search alone was at the k-point (½, ½, ½). A site is named by the metals about its O in the perfect film. A vacancy's site is the O's place that is left over when all O are matched to those by the least movement. The vacancy was relaxed at every O, and again with each near O halfway into it. Further starts came from a learned potential, which relaxed nine hard shakes at every O, and annealed the 16 lowest sites for 16 ps at up to 900 K. The neutral vacancy was relaxed at every O and about the lowest ionised forms, with metals drawn together, but had no anneal of its own, which may raise the level. A neutral form counts only if it keeps its electrons, though one that gives them to the conduction band may lie lower. A minimum or a hop wasn't kept if its atoms that move over 0.5 Å (16 or more, for a neutral form) form a chain across the cell, and so join their own images. A glass can relax for good when it's disturbed. So at low or limiting minima the defect was undone and the film relaxed, and any gain of over 0.05 eV was added back there, and at each minimum that is nearer to that film than to the first. That test can miss a gain, so a low site may still owe some of its depth to one. It can also find a gain that a form hadn't taken, which puts that form too high. A vacancy's O was put back in its own place and in other holes, 24 of them for the lowest sites. A minimum's chain across the cell was counted from the first film. But once the search had ended, up to two refused minima of charge +2 were tested further, if they lay over 0.05 eV under the lowest and had no chain as counted from a film that had relaxed for good. Each was kept if it stayed that low after more tests for a gain, and also after allowing for its change against plain vacancies in a cell four times as large. A gain that those tests found was also added back at any kept minimum that is nearer to its film than to every earlier one. The table's energies are r²SCAN single points at 540 eV on the search's structures. An O's lowest minimum may also be one that the search for hops came upon, and the low sites were searched hardest. The cell's lowest were relaxed again at 540 eV. A linear fit of ours, of the hybrids' energies to interatomic distances, then picked any further minima of charge +2 that a hybrid might put under the lowest, and up to three of those were converged too. One was passed over if it lay in another relaxed film, or if its own or a neighbour's undoing showed a gain in r²SCAN, or by that fit one of over half its depth in a hybrid. No value is the fit's. A formation energy has the Fermi level at the same method's conduction edge, with the atoms at rest, counts O from ½O₂ and H from ½H₂, and has Kumagai and Oba's correction for a charge's images, as the mean over the cell's converged structures at that charge. The level is the Fermi level at which the lowest forms that were found at the two charges tie, wherever they lie in the cell. It's counted from that edge, so one in the gap is negative. Lengths, charges and harmonic wavenumbers are r²SCAN's. In, Ga and Zn count as bonded to O within 2.65, 2.35 and 2.5 Å, and to H within 2.45, 2.2 and 2.25. A bond to O is broken or made if it passes that by 0.15 Å on both sides.", "film's_making": "The film is modelled by 8 cubic, periodic and stoichiometric cells of 162 atoms, with no surface and no hydrogen of their own. A learned potential cooled each from a melt, at 10 K/ps from 1,900 to 700 K, at no pressure. r²SCAN relaxed the cells to zero pressure, though a cube keeps a shear stress of about 1 GPa, and aged them: it put a vacancy (neutral, and +2) or a proton at each O, or a hydride beside each metal atom, relaxed, undid that and relaxed again, and kept any form that was over 0.04 eV lower with no O–O or metal–metal bond. A wider search can still find lower ones. A sputtered or ALD film isn't made so, and its structure may differ.", "known_errors": "In six cells of different compositions, r²SCAN's search for the ionised vacancy went on with more starts at every O, about 65% more hops and a longer anneal at 1,000 K, which lowered the lowest site in two, by 0.05 and 0.15 eV (2 and 10% of the long-range barrier). None of those cells was of lowered density. A minimum that is nearer to several relaxed films than to the first takes the greatest of their gains, which may be too much. At the search's own sites every method takes r²SCAN's gain, which the lowest has in about a third of the cells. Some of a site's depth in a hybrid may be a gain of the film's that r²SCAN lacks. The remaining tests were of defects at single sites in such films. Forms in five compositions were relaxed again in cells eight times as large, in r²SCAN at the lower cutoff and with no new search. Some bare vacancies then gave their electrons to the band, and fell by 0.4 to 1.5 eV (30% of r²SCAN's gap or more), so the small cell can hold forms that a film wouldn't. They were all three neutral ones whose filled level lay within 0.3 eV of the conduction edge, three of 13 from there to 0.7, and seven of nine at +1 within 0.6, but none of 13 deeper forms. With electrons kept at the defect, 39 levels moved by 0.05 eV (root mean square; 4% of that gap), and 81 formation energies by 0.06, but 20 others, in which more than five atoms move over 0.5 Å, by 0.18 (15%). At the same structures, 16 r²SCAN levels differed in VASP by 0.04 eV, and 40 formation energies by 0.07 (root mean squares; 3 and 5% of the gap). From each method's conduction edge, 29 levels lay on average 0.57 eV higher in r²SCAN than in the RPA with G₀W₀'s edge, and 0.40 higher in HSE06 (19 and 14% of G₀W₀'s gap). DD-PBE0's and HISS's differed from the RPA's by 2 and 5% of it (root mean squares), though their gaps are 17% wider.", "lab_check": "We found no measured thermodynamic level or formation energy of this defect in an amorphous film, so those and their trends with composition are unchecked. In crystalline ZnO, each method makes the vacancy deep, with no stable +1 charge, as is observed. Its filled level's depth there was 32% (1.0 eV) less than its absorption peak's energy in HSE06, which misses our bar of 0.8 eV, and 9 to 11% less in DD-PBE0 and HISS. With no bar set, 53 neutral vacancies' filled levels in amorphous InGaZnO₄ were compared with the mean optical depths of states in two sorts of transistor, which were put down to vacancies only by comparison with DFT. On average HSE06's were 17 and 31% too shallow, DD-PBE0's 36 and 13% too deep, and HISS's within 15%. HSE06's gap of amorphous InGaZnO₄ is 21% under measured ones, and DD-PBE0's and HISS's are 8 to 9% over.", "cell": {"name": "cell 2", "atoms": "Ga36 Zn36 O90", "side_Å": 12.53, "film's_density_g/cm³": 5.17, "defects_per_cm³": "5e+20"}, "table_in_r²SCAN": {"columns": "the O that was taken out and its metals; after a plain relaxation, the O whose place is vacant, the furthest move of an atom in Å and the energy; and the energy of the lowest minimum that was found with the first O's place vacant. Energies are in eV, over the table's lowest.", "rows": ["72 Ga2Zn 123 2.2 0.73 none", "73 Zn4 73 0.9 1.34 1.06", "74 Ga2Zn 74 1.0 1.65 1.65", "75 GaZn2 151 1.9 1.41 2.03", "76 GaZn3 76 1.8 2.62 2.62", "77 Ga2Zn2 73 2.0 1.24 1.79", "78 Ga2Zn 78 1.2 1.17 0.91", "79 GaZn3 79 1.1 2.20 1.87", "80 Ga2Zn 80 0.6 2.84 2.84", "81 Ga3Zn 81 0.7 2.02 1.77", "82 GaZn2 82 0.9 2.60 1.89", "83 Ga2Zn2 83 0.8 3.20 2.53", "84 Ga2Zn 84 1.3 1.88 1.40", "85 Ga2Zn2 85 0.8 1.83 1.76", "86 Zn3 86 0.7 2.80 1.98", "87 Ga3 136 3.1 0.76 3.11", "88 Ga2Zn 112 1.5 1.09 0.93", "89 Ga2Zn2 123 2.6 0.73 none", "90 Ga2Zn 90 1.1 3.71 2.61", "91 Ga2Zn 91 1.1 1.63 1.63", "92 GaZn2 92 1.1 1.50 1.29", "93 GaZn3 93 0.7 1.79 1.59", "94 Ga2Zn2 94 0.9 2.34 2.11", "95 Ga3 95 1.1 2.94 2.94", "96 GaZn2 96 0.9 2.45 2.32", "97 Ga2Zn 97 1.6 1.69 1.52", "98 Ga2Zn2 98 1.1 1.09 0.92", "99 Ga2Zn 99 0.8 2.08 1.47", "100 GaZn2 100 0.7 2.99 2.90", "101 GaZn3 101 1.2 3.07 3.07", "102 Ga3 102 0.9 2.81 2.81", "103 GaZn2 103 1.2 1.54 1.54", "104 Ga2Zn2 104 0.9 3.18 2.99", "105 GaZn3 105 1.1 1.18 0.83", "106 Ga3 78 1.6 1.17 1.83", "107 Ga2Zn 107 0.8 2.24 1.58", "108 Ga2Zn2 108 0.9 3.56 3.56", "109 Ga3 109 0.9 2.16 2.15", "110 Ga2Zn 110 0.7 4.10 4.10", "111 Ga2Zn 111 1.2 2.13 2.13", "112 Ga3 112 1.2 1.09 1.08", "113 GaZn2 113 1.0 2.11 2.11", "114 GaZn2 114 1.8 1.90 1.90", "115 Ga2Zn 115 1.2 1.72 1.72", "116 Ga2Zn 78 2.4 1.17 1.08", "117 Ga2Zn 117 1.0 3.12 2.05", "118 Ga3 118 1.1 3.42 3.42", "119 Ga2Zn 119 1.2 2.04 2.04", "120 Ga2Zn2 120 1.1 2.29 2.11", "121 Ga2Zn2 121 1.1 1.60 1.42", "122 Ga3 122 0.9 4.17 4.03", "123 Ga2Zn 123 1.4 0.00 0.00", "124 Ga2Zn 124 0.7 2.56 2.33", "126 GaZn3 126 1.1 2.95 2.90", "127 GaZn2 127 1.3 1.47 1.47", "128 GaZn2 128 1.1 2.12 1.83", "129 Ga2Zn 136 2.6 0.76 3.02", "130 Ga2Zn 130 1.3 1.61 1.35", "131 Ga3 131 1.1 2.14 1.87", "132 Zn4 132 0.6 2.26 1.96", "133 GaZn2 133 0.8 1.54 1.45", "134 Ga2Zn 134 0.8 2.14 2.14", "135 GaZn3 135 1.2 1.73 1.73", "136 Ga2Zn 136 1.1 0.76 0.33", "137 GaZn3 137 0.8 1.79 1.03", "138 Ga2Zn 138 1.1 1.28 1.28", "139 Ga2Zn 139 1.1 2.57 2.57", "140 Ga3 140 1.0 4.43 3.59", "141 GaZn2 141 1.0 2.39 2.38", "142 GaZn3 142 0.9 2.20 2.15", "143 Ga2Zn 143 0.8 3.36 2.89", "144 Ga3 144 1.3 2.42 2.42", "145 Zn4 145 1.5 1.78 1.78", "146 Ga2Zn 146 1.8 1.86 1.86", "147 GaZn2 147 0.8 2.67 2.46", "148 Ga4 123 2.1 0.73 none", "149 Ga2Zn 149 0.9 1.06 0.85", "150 GaZn3 150 1.1 1.79 1.79", "151 Ga2Zn2 151 1.1 1.31 1.17", "152 Zn4 152 0.9 2.84 2.02", "153 GaZn2 136 1.9 0.76 3.05", "154 GaZn2 154 0.8 2.26 2.26", "155 GaZn2 155 0.9 2.63 2.12", "156 GaZn3 156 1.7 1.80 1.42", "157 GaZn3 157 0.6 3.47 2.88", "158 GaZn2 158 0.7 2.27 2.27", "159 GaZn2 159 1.1 1.69 1.34", "160 Ga2Zn 160 0.7 2.51 2.19", "161 Zn4 161 1.0 2.38 2.06"], "after_a_plain_relaxation": {"standard_deviation_eV": 0.86, "mean_by_metals_eV": {"Ga2Zn": "1.91 at 29 sites", "GaZn2": "2.02 at 18 sites", "Ga2Zn2": "2.03 at 11 sites", "Zn4": "2.12 at 5 sites", "GaZn3": "2.22 at 12 sites", "Ga3": "2.50 at 11 sites"}}}, "cell's_gap_eV": {"r²SCAN": 1.89, "HSE06": 3.14, "DD-PBE0": 4.41, "HISS": 4.07, "HSE06, relaxed": 3.17}, "lowest_at_charge_0,_from_210_starts": [{"site": "O 155 (GaZn2)", "trapped_electrons": {"of_the_highest_filled_level": "Ga with 3 O has 24% (and gains 0.84 e), Zn with 3 O has 17% (and gains 0.34 e)", "closest_of_those_metals": "Ga–Zn at 2.39 Å, against 2.98 in the perfect film"}, "film's_change": {"furthest_move": "O by 0.68 Å", "move_over_0.5_Å": "1 O and 1 Zn", "bonds_made": "1 Ga–O and 1 Zn–O"}, "atoms_within_3.5_Å_xyz": "Ga 0.30 0.81 -1.18; Zn 1.41 -0.64 0.38; Zn -2.02 0.05 0.83; O -1.35 -1.51 1.69; O -1.72 1.95 0.76; O -1.11 1.30 -2.29; O 1.24 -1.99 1.83; O 0.46 2.90 -0.91; Ga -0.16 2.96 0.87; O 1.82 0.76 -2.39; O 3.09 0.42 0.63; O 2.65 -1.72 -0.89; O 0.41 -3.40 -0.30; O 1.40 2.60 1.79; Ga -0.41 -3.15 1.41", "formation_energy_eV": {"r²SCAN": 3.12, "HSE06": 3.0, "DD-PBE0": 3.15, "HISS": 3.52, "HSE06, relaxed": 3.0}}, {"site": "O 155 (GaZn2)", "trapped_electrons": {"of_the_highest_filled_level": "Ga with 3 O has 24% (and gains 0.83 e), Zn with 3 O has 17% (and gains 0.34 e)", "closest_of_those_metals": "Ga–Zn at 2.40 Å, against 2.98 in the perfect film"}, "film's_change": {"furthest_move": "Zn by 0.33 Å", "bonds_broken": "1 Zn–O", "bonds_made": "1 Zn–O"}, "atoms_within_3.5_Å_xyz": "Ga 0.29 0.80 -1.19; Zn 1.37 -0.68 0.35; Zn -1.98 0.00 0.79; O -1.72 1.91 0.74; O -1.42 -1.66 1.58; O -1.12 1.30 -2.30; O 1.28 -1.94 1.91; O 0.47 2.88 -0.90; Ga -0.18 2.95 0.87; O 1.82 0.75 -2.38; O 3.05 0.39 0.58; O 2.60 -1.76 -0.90; O 1.37 2.56 1.81; O 0.37 -3.40 -0.18", "formation_energy_eV": {"r²SCAN": 3.16, "HSE06": 3.02, "DD-PBE0": 3.14, "HISS": 3.46, "HSE06, relaxed": 3.02}}], "level_(+2/0)_from_the_conduction_edge_eV": {"r²SCAN": 0.36, "HSE06": 0.16, "DD-PBE0": -0.32, "HISS": -0.06, "HSE06, relaxed": 0.15}, "methods_agree_on_its_sign": false, "notes": ["The defect was undone at 41 minima of charge +2, and gains of up to 0.48 eV were added back at 92 of all 510."], "run_times": ["rough r²SCAN relaxations of a search, in our DFT code, 92 runs (161 to 162 atoms): 43 to 2,167 s each on 4 vCPUs (AMD EPYC, Intel Xeon).", "relaxations with a learned potential, and not DFT, 2 runs (161 atoms): 69 to 83 s each on one shared H100.", "anneals by molecular dynamics, and relaxations with a learned potential, and not DFT, 2 runs (161 atoms): 137 to 395 s each on one shared H100.", "r²SCAN single points at the search's sites, with the search for lower states, in our DFT code, 4 runs (161 atoms): 91 to 120 s each on one H100.", "r²SCAN single points at the search's sites, with the search for lower states, in our DFT code, 2 runs (161 atoms): 2,476 to 4,442 s each on 8 vCPUs (AMD EPYC, Intel Xeon).", "rough r²SCAN relaxations of a search, in our DFT code, 27 runs (161 atoms): 171 to 1,456 s each on 8 vCPUs (AMD EPYC, Intel Xeon).", "r²SCAN relaxation and single point, in our DFT code, 7 runs (161 to 162 atoms): 167 to 629 s each on 8 vCPUs (AMD EPYC, Intel Xeon).", "single points in HSE06, DD-PBE0, HISS, with the search for lower states, in our DFT code, 17 runs (161 to 162 atoms): 37 to 65 s each on one H100.", "HSE06 relaxation and single point, in our DFT code, 7 runs (161 to 162 atoms): 20 to 31 s each on one H100.", "single points in r²SCAN, HSE06, DD-PBE0, HISS, with the search for lower states, in our DFT code (162 atoms): 104 s on one H100.", "single points in HSE06, with the search for lower states, in our DFT code (162 atoms): 36 s on one H100.", "the whole cell's rough r²SCAN force constants, by finite differences, in our DFT code, 9 runs (161 atoms): 1,733 to 5,467 s each on 16 vCPUs (AMD EPYC, Intel Xeon).", "r²SCAN saddle search and single point, in our DFT code, 10 runs (161 atoms): 205 to 796 s each on 8 vCPUs (AMD EPYC, Intel Xeon).", "HSE06 saddle search and single point, in our DFT code, 8 runs (161 atoms): 22 to 33 s each on one H100.", "HSE06 saddle search and single point, in our DFT code, 2 runs (161 atoms): 533 to 550 s each on 16 vCPUs (AMD EPYC).", "the whole cell's rough r²SCAN force constants, by finite differences, in our DFT code, 5 runs (161 atoms): 113 to 167 s each on one H100.", "the molecule O₂ in each method, in our DFT code (2 atoms): 79 s on one H200."]}